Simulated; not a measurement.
{"formula": "Ba2Ag3Zn4In", "space_group": "P-4m2", "property": "electric field gradients and quadrupole couplings", "method": {"name": "r²SCAN", "program": "dft", "known_error": "In our tests on 74 crystals, 83 quadrupole couplings of various elements lay typically 10% from the measured ones, and within 25% four times in five, though small ones can be far off."}, "notes": ["The gradients are for atoms at rest. Vzz is the tensor's principal value of largest size. A coupling is the size of eQVzz/h, for the isotope's tabulated quadrupole moment Q (Stone, IAEA, INDC(NDS)-0833, 2021). A site's number counts its element's sites in the structure's order.", "Spin–orbit coupling is left out, which can move the gradients at and beside In. In our tests it moved some heavy elements' by next to nothing, and Bi's in Bi₂Se₃ by over half."], "values": {"sites": {"Ba": {"Vzz_1e21_V_per_m2": -1.11, "asymmetry": 0.4, "isotope": "137Ba", "quadrupole_coupling_size_MHz": 6.31, "highest_NQR_line_MHz": 3.24}, "Ag1": {"Vzz_1e21_V_per_m2": 7.03, "asymmetry": 0.0}, "Ag2": {"Vzz_1e21_V_per_m2": -5.21, "asymmetry": 0.14}, "Zn1": {"Vzz_1e21_V_per_m2": 3.41, "asymmetry": 0.0, "isotope": "67Zn", "quadrupole_coupling_size_MHz": 10.0, "highest_NQR_line_MHz": 3.01}, "Zn2": {"Vzz_1e21_V_per_m2": 2.67, "asymmetry": 0.0, "isotope": "67Zn", "quadrupole_coupling_size_MHz": 7.88, "highest_NQR_line_MHz": 2.36}, "Zn3": {"Vzz_1e21_V_per_m2": 3.09, "asymmetry": 0.3, "isotope": "67Zn", "quadrupole_coupling_size_MHz": 9.12, "highest_NQR_line_MHz": 2.69}, "In": {"Vzz_1e21_V_per_m2": -6.11, "asymmetry": 0.0, "Vzz_axis": "along c", "isotope": "115In", "quadrupole_coupling_size_MHz": 114, "highest_NQR_line_MHz": 19.0}}}, "structure": {"cell": {"a": 4.667, "c": 10.936}, "sites": [["Ba", "2g", 0, 0.5, 0.255], ["Ag", "1a", 0, 0, 0], ["Ag", "2g", 0, 0.5, 0.6196], ["Zn", "1c", 0.5, 0.5, 0.5], ["Zn", "1d", 0, 0, 0.5], ["Zn", "2g", 0, 0.5, 0.8671], ["In", "1b", 0.5, 0.5, 0]], "relaxed_in": "r²SCAN", "starting_structure": "a calculated one from the Alexandria database"}, "ground_state": {"method": "r²SCAN", "program": "dft", "energy_above_hull_meV_per_atom": 67, "magnetic_order": "none"}, "notes_on_the_results": {"notes": ["By Löwdin's projections, In's p orbital along the axis of Vzz holds 0.99 electrons, and the two across it 0.97 each on average. These counts move charge from anions to cations, so they compare only between sites with like neighbours, and to about 0.03 electron. In our tests an imbalance of under 0.2 electron followed the gradient poorly.", "At Ba, Ag1, Ag2, Zn1, Zn2 and Zn3, a coarser mesh of k-points may change the gradient by up to a quarter, or by 0.04 × 10²¹ V/m² where it is small."]}, "run_times": {"this_property": ["r²SCAN single point with electric field gradients (10 atoms, 1,620 k-points): 29 s on 16 vCPUs (AMD EPYC).", "r²SCAN single point with electric field gradients (10 atoms, 768 k-points): 58 s on 4 vCPUs (AMD EPYC).", "r²SCAN single point (10 atoms, 384 k-points): 44 s on 4 vCPUs (AMD EPYC).", "Together these used 15 vCPU-minutes."]}}